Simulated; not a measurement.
{"formula": "YbTe", "space_group": "Fm-3m", "property": "relaxed structure and ground state", "method": {"name": "SCAN", "program": "VASP 6.6.1", "in_general": "The crystal is relaxed with density functional theory in VASP, a plane-wave PAW code, using SCAN, a meta-GGA functional, with spin. DFT starts from a learned potential's guess (PET-MAD or PET-OMat) where that lies near the starting structure, and from the starting structure too where the guess goes far. A few collinear magnetic orders are tried wherever a moment survives, and the relaxation keeps the starting symmetry unless such an order lowers it. All this is at 0 K, for perfectly ordered crystals, without zero-point energy, spin–orbit coupling, a Hubbard U or long-range dispersion forces. VASP gives the energies, forces and stresses, and our own optimiser moves the atoms and the cell, with the stress corrected for the finite cutoff."}, "caution": "Some of these results are doubtful; see the notes after them.", "structure": {"cell": {"a": 6.235}, "sites": [["Yb", "4a", 0, 0, 0], ["Te", "4b", 0.5, 0.5, 0.5]], "relaxed_in": "SCAN", "starting_structure": "a measured one from the Crystallography Open Database", "before_relaxation": {"space_group": "Fm-3m", "cell": {"a": 6.366}, "sites": [["Yb", "4a", 0, 0, 0], ["Te", "4b", 0.5, 0.5, 0.5]]}}, "values": {"volume_Å3_per_atom": 30.29, "density_g_per_cm3": 8.24, "formation_energy_eV_per_atom": -1.688, "band_gap_eV": 0.0, "magnetic_order": "none"}, "measured": ["Measured at an unlisted temperature: a = 6.366 Å (Colloques Internationaux du Centre National de la Recherche Scientifique 157, 397, 1967; COD 1540129). The relaxed volume is 6.0% smaller."], "notes_on_the_results": {"notes": ["Relaxed YbTe: space group Fm-3m, 2 atoms in the primitive cell, 30.29 Å³ per atom, 8.24 g/cm³", "Neighbours: Yb has 6 Te at 3.12 Å [YbTe₆ octahedron]. Te has 6 Yb at 3.12 Å.", "Formation energy: −1.688 eV per atom, from fcc Yb (space group Fm-3m) and trigonal Te (space group P3_121).", "Magnetism: no moments. No lower state came from starting with parallel spins.", "Band gap (SCAN): none, as the valence and conduction bands overlap, by at least 0.17 eV. The density of states at the Fermi level, averaged over about 0.1 eV, is 0.40 per eV per atom. But SCAN puts ytterbium's filled 4f states too high, which often closes a gap. The electrons here nearly fill whole bands, so the real crystal may well be a semiconductor."], "on_the_method": {"caveats": ["The density of states at the Fermi level, averaged over about 0.1 eV, is 0.40 per eV per atom. But SCAN puts ytterbium's filled 4f states too high, which often closes a gap."]}}, "run_times": {"this_calculation": ["VASP, SCAN single point, 3 runs (2 atoms, light settings): from 43 s (9×9×9 k-mesh) to 60 s (9×9×9 k-mesh, spin-polarised) on 4 vCPUs, summing to 2.6 min.", "The learned potential PET-OMat, finite-difference Hessian to precondition DFT's relaxation, 2 runs (2 atoms): 7 to 9 s each on 4 vCPUs.", "VASP, SCAN relaxation, 2 runs (2 atoms): 5.1 min (9×9×9 k-mesh, 4 steps) and 5.8 min (12×12×12 k-mesh, 3 steps) on 4 vCPUs.", "VASP, SCAN single point with band energies (2 atoms, 9×9×9 k-mesh, bands at 72 k-points): 1.9 min on 4 vCPUs (AMD EPYC).", "Together these used 63 vCPU-minutes."]}}